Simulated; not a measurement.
{"formula": "Li4UO5", "space_group": "I4/m", "property": "point defect", "of": {"defect": "interstitial O"}, "method": {"name": "HSE06 supercell at one k-point, with the atoms held where r²SCAN left them after a search in PBEsol, and corrected for its size", "program": "VASP 6.6.1, with our DFT code for the band gap and the permittivities, and pydefect 0.10.1 for the correction"}, "notes": ["Charges from +2 to −2 were calculated, in a supercell of 80 atoms whose images lie 9.5 Å apart. There, at one mean-value k-point, away from Γ, VASP relaxed 16 defect structures with PBEsol, and then, with r²SCAN, the best at each charge that the defect held. A relaxation stops, often at its first step in the second functional, once it is predicted to gain under 4 meV more in the first or 8 meV in the second, and that gain is counted. One that runs out of steps may have up to 50 meV left. The size correction (after Kumagai and Oba) uses a static permittivity of 13 to 22 by axis.", "Each charge's spin was chosen at a k-point that splits degenerate levels, and in PBEsol unless another came close there, so a higher one may be the true one. Only its likeliest places were calculated, so a lower one may have been missed. Only the nearest neighbours are listed, so longer bonds may be left out.", "The remaining notes are on the crystal's structure and ground state.", "Where empty 5f levels set the gap, that in r²SCAN can be far narrower than a hybrid functional's, and we haven't tested it against measurement.", "With spin–orbit coupling a gap in r²SCAN is usually too narrow, so it needn't be nearer the real one than the gap without."], "caution": "Some of these results are doubtful; see the notes after them.", "values": {"host_band_gap_eV": 4.03, "stable_charges": [2, 1, 0, -2], "transition_levels": [{"charges": "+2/+1", "above_valence_band_eV": 0.27, "below_conduction_band_eV": 3.76}, {"charges": "+1/0", "above_valence_band_eV": 0.65, "below_conduction_band_eV": 3.38}, {"charges": "0/-2", "above_valence_band_eV": 3.19, "below_conduction_band_eV": 0.84}]}, "structure": {"cell": {"a": 6.689, "c": 4.44}, "sites": [["Li", "8h", 0.1854, 0.4191, 0], ["U", "2a", 0, 0, 0], ["O", "2b", 0, 0, 0.5], ["O", "8h", 0.0868, 0.7112, 0]], "relaxed_in": "r²SCAN", "starting_structure": "a calculated one from the Materials Project"}, "ground_state": {"method": "r²SCAN", "program": "our DFT code", "energy_above_hull_meV_per_atom": 0, "magnetic_order": "none"}, "notes_on_the_results": {"notes": ["VASP then ran HSE06 on five of the defect's structures and on the perfect cell, with the atoms held. Those are the states that were stable in r²SCAN or might become so, and the hybrid hasn't tested any other charge. The valence-band top is the perfect cell's highest level, moved by r²SCAN's step from its k-point to the true top, and the gap of 4.0 eV is HSE06's by our DFT code. These values leave out spin–orbit coupling, which narrows the ground state's gap by 0.42 eV.", "As the Fermi level rises through the gap, the defect's charge goes from +2 to +1, then 0, then −2. (+2/+1) lies 0.27 eV above the valence-band top and 3.76 eV below the conduction-band bottom. (+1/0) lies 0.65 eV above the valence-band top and 3.38 eV below the conduction-band bottom. (0/−2) lies 3.19 eV above the valence-band top and 0.84 eV below the conduction-band bottom. It takes more than one electron at once (negative U), and there the charge −1 lies 0.33 eV higher.", "Counting from the valence-band top, the study from r²SCAN's energies, in the same gap, has (+2/+1) at 0.05 eV; (+1/0) at 0.76 eV; (0/−2) at 3.04 eV.", "At a charge of −2, it has 3 Li at 1.91 to 1.98 Å and 1 U at 2.06 Å, and 2 O atoms have moved 0.7 to 0.8 Å away from it. At a charge of 0, it has 1 O at 1.47 Å, and one O atom has moved 0.9 Å away from it. At a charge of +1, with one unpaired electron and 82% of the atoms' spin on two O, it has 1 O at 1.37 Å. At a charge of +2, it has 2 O at 1.45 to 1.50 Å, and one Li atom has moved 0.8 Å away from it.", "At a charge of +1, HSE06 leaves a force of 2.1 eV/Å, net of any in the perfect cell, on an atom, so that state might gain up to some tenths of an eV by relaxing.", "Much of the conduction-band bottom lies on U, whose 5f levels r²SCAN misplaces, so the defect's levels are less sure than usual. That near the valence-band top, and at so high a charge, (+2/+1) may not lie in the gap at all, given the error of the correction for the cell's size.", "In the study in r²SCAN, the last hole at a charge of +2 is bound hardly more deeply, if at all, than one that traps itself in the perfect crystal, which gains 0.39 eV with its self-interaction avoided. So it may belong or pass to the host, and that charge may not be stable. HSE06 often makes so wide a gap too narrow, by a few tenths of an eV or, in the widest, by over 2 eV, so levels may lie further from one edge or both than is given, and one just inside the true gap may be missed.", "The remaining notes are on the crystal's structure and ground state.", "Learned potentials relaxed some other structures of this formula and put them higher, and DFT didn't calculate them, so one may still be lower."], "on_the_method": {"known_error": "This sort of defect wasn't checked systematically, but donors' levels deeper than 0.1 eV were 0.3 eV from measured ones on average, and anion vacancies' 0.5 eV."}}, "run_times": {"this_property": ["Our DFT code, r²SCAN single point (10 atoms, 96 k-points): 4 s on 4 vCPUs (AMD EPYC).", "Our DFT code, HSE06 single point with band energies (10 atoms, 5×5×5 k-mesh, bands at 5 k-points): 42 s on 16 vCPUs (AMD EPYC).", "Our DFT code, r²SCAN single point with band energies (10 atoms, 7×7×7 k-mesh, bands at 4 k-points): 9 s on 4 vCPUs (AMD EPYC).", "Our DFT code, r²SCAN DFPT Γ-point phonons, permittivity and Born charges with their ground state (10 atoms, 160 k-points, 640-point k-mesh for the field's response in a reduced basis, 1,024-point k-mesh for the sum of the electric susceptibility): 1.9 min on 16 vCPUs (AMD EPYC).", "pydefect, finite-size charge corrections, 20 runs: 2 to 4 s each on 4 vCPUs, summing to 46 s.", "Its runs, timed or not, include those on the perfect crystal, and the semilocal search for the defect's structures."]}}